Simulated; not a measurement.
{"material": "amorphous AlGaO₃ on GaN", "family": "amorphous insulators on GaN and silicon carbide", "design": {"channel": "GaN", "host": "Ga", "guest": "Al", "share": 0.5, "nitrogen": 0}, "what": "one periodic stack of amorphous AlGaO₃ and GaN(0001), with two interfaces", "formula": "Al26Ga146H18N120O87", "method": "Quenched from the melt with the learned potential PET-MAD, and partly relaxed in r²SCAN with the channel's inner planes held. The barriers use this stack's line-up, HSE06 edges for the channel, and dielectric-dependent PBE0 edges for the vibrating glass. The channel is two mirrored halves, whose backs are capped with hydrogen and face each other across a gap.", "check_against_measurements": {"summary": "Barriers for holes were compared with 18 photoemission values from three groups, mostly of simple oxides on GaN. A change of insulator within one group's values was 0.63 eV off, against 1.03 eV for predicting no change, but among the metal oxides alone it was hardly better than predicting no change. Barriers for electrons failed the same check (1.6 eV off, no better than no change), and oxynitrides, the interface's own dipole and the other properties are unchecked.", "properties": {"barrier for holes": {"bar": "missed, with an error in a change of 0.63 eV, where 0.5 was allowed and predicting no change gives 1.03", "least_change_taken_as_resolved": "0.65 eV"}}, "failed": {"barrier for electrons": "an error in a change of 1.63 eV, against a bar of 0.50 and 1.60 for predicting no change"}}, "caveats": ["The hybrid's gaps of these glasses can miss those of real films by about 2 eV either way. Silica's is 9.9 eV against a measured 8.9 (Afanas'ev and Stesmans, 2000), and MgO's barriers on GaN are 2.3 eV for holes and 0.1 for electrons, against a measured 1.2 and 2.8 (Supardan and colleagues, 2019)."], "caution": "Some of these results are doubtful; see the notes after them.", "against_photoemission": "This very pair wasn't compared. In the check's Al₂O₃ on GaN, the insulator's conduction edge over the channel's valence edge is 0.13 eV above the median of 3 series of measurements (whose values span 0.8 eV), and the barrier for holes is within 0.1 eV of the median of 2 series of measurements (whose values span 0.8 eV). In the check's Al₀.₆₄Ti₀.₃₆O₁.₆₈ on GaN, the insulator's conduction edge over the channel's valence edge is 1.55 eV above one group's measured value, and the barrier for holes is 0.66 eV above one group's measured value. In the check's Ga₂O₃ on GaN, the insulator's conduction edge over the channel's valence edge is 0.38 eV below one group's measured value, and the barrier for holes is within 0.1 eV of one group's measured value. This design may miss by another amount.", "quench_ps": 14.1, "barriers_ev": {"electrons": 0.846, "holes": 1.826}, "r2scan_gap_at_one_k_point_ev": 2.082, "largest_force_left_ev_angstrom": 0.061, "structure_from_learned_potential": {"lattice_angstrom": [[9.567, 5.524, 0.0], [-9.567, 5.524, 0.0], [0.0, 0.0, 45.713]], "sites_fractional": [["Ga", 1.0, 0.4964, 0.6133], ["Ga", 0.1615, 0.8311, 0.6145], ["Ga", 0.9971, 0.9968, 0.6135], ["Ga", 0.1681, 0.3334, 0.6127], ["Ga", 0.3392, 0.6692, 0.6123], ["Ga", 0.3263, 0.1644, 0.6149], ["Ga", 0.5029, 0.5029, 0.6136], ["Ga", 0.6711, 0.8409, 0.6129], ["Ga", 0.497, 0.0066, 0.6146], ["Ga", 0.674, 0.3317, 0.6127], ["Ga", 0.8353, 0.6674, 0.6149], ["Ga", 0.833, 0.161, 0.6119], ["N", 0.1677, 0.6662, 0.6009], ["N", 0.3268, 0.9986, 0.6002], ["N", 0.1639, 0.1661, 0.5994], ["N", 0.3363, 0.5001, 0.599], ["N", 0.5005, 0.84, 0.6], ["N", 0.5008, 0.3313, 0.602], ["N", 0.67, 0.6702, 0.6002], ["N", 0.8348, 0.9989, 0.5977], ["N", 0.6658, 0.1632, 0.5986], ["N", 0.8366, 0.502, 0.5996], ["N", 0.9984, 0.8292, 0.5993], ["N", 0.0012, 0.3317, 0.599], ["Ga", 0.1666, 0.6669, 0.5574], ["Ga", 0.3323, 0.9997, 0.5574], ["Ga", 0.1661, 0.1663, 0.557], ["Ga", 0.3338, 0.4998, 0.5566], ["Ga", 0.5004, 0.835, 0.5572], ["Ga", 0.4998, 0.3326, 0.5578], ["Ga", 0.6679, 0.6676, 0.5573], ["Ga", 0.8337, 0.9998, 0.5562], ["Ga", 0.6662, 0.1656, 0.5566], ["Ga", 0.8341, 0.5009, 0.557], ["Ga", 0.9997, 0.8325, 0.5571], ["Ga", 0.0002, 0.333, 0.5567], ["N", 0.0, 0.5, 0.543], ["N", 0.1667, 0.8333, 0.543], ["N", 0.0, 0.0, 0.543], ["N", 0.1667, 0.3333, 0.543], ["N", 0.3333, 0.6667, 0.543], ["N", 0.3333, 0.1667, 0.543], ["N", 0.5, 0.5, 0.543], ["N", 0.6667, 0.8333, 0.543], ["N", 0.5, 0.0, 0.543], ["N", 0.6667, 0.3333, 0.543], ["N", 0.8333, 0.6667, 0.543], ["N", 0.8333, 0.1667, 0.543], ["Ga", 0.0, 0.5, 0.5001], ["Ga", 0.1667, 0.8333, 0.5001], ["Ga", 0.0, 0.0, 0.5001], ["Ga", 0.1667, 0.3333, 0.5001], ["Ga", 0.3333, 0.6667, 0.5001], ["Ga", 0.3333, 0.1667, 0.5001], ["Ga", 0.5, 0.5, 0.5001], ["Ga", 0.6667, 0.8333, 0.5001], ["Ga", 0.5, 0.0, 0.5001], ["Ga", 0.6667, 0.3333, 0.5001], ["Ga", 0.8333, 0.6667, 0.5001], ["Ga", 0.8333, 0.1667, 0.5001], ["N", 0.1667, 0.6667, 0.4861], ["N", 0.3333, 1.0, 0.4861], ["N", 0.1667, 0.1667, 0.4861], ["N", 0.3333, 0.5, 0.4861], ["N", 0.5, 0.8333, 0.4861], ["N", 0.5, 0.3333, 0.4861], ["N", 0.6667, 0.6667, 0.4861], ["N", 0.8333, 1.0, 0.4861], ["N", 0.6667, 0.1667, 0.4861], ["N", 0.8333, 0.5, 0.4861], ["N", 0.0, 0.8333, 0.4861], ["N", 1.0, 0.3333, 0.4861], ["Ga", 0.1667, 0.6667, 0.4433], ["Ga", 0.3333, 1.0, 0.4433], ["Ga", 0.1667, 0.1667, 0.4433], ["Ga", 0.3333, 0.5, 0.4433], ["Ga", 0.5, 0.8333, 0.4433], ["Ga", 0.5, 0.3333, 0.4433], ["Ga", 0.6667, 0.6667, 0.4433], ["Ga", 0.8333, 1.0, 0.4433], ["Ga", 0.6667, 0.1667, 0.4433], ["Ga", 0.8333, 0.5, 0.4433], ["Ga", 0.0, 0.8333, 0.4433], ["Ga", 1.0, 0.3333, 0.4433], ["N", 0.0, 0.5, 0.4293], ["N", 0.1667, 0.8333, 0.4293], ["N", 0.0, 0.0, 0.4293], ["N", 0.1667, 0.3333, 0.4293], ["N", 0.3333, 0.6667, 0.4293], ["N", 0.3333, 0.1667, 0.4293], ["N", 0.5, 0.5, 0.4293], ["N", 0.6667, 0.8333, 0.4293], ["N", 0.5, 0.0, 0.4293], ["N", 0.6667, 0.3333, 0.4293], ["N", 0.8333, 0.6667, 0.4293], ["N", 0.8333, 0.1667, 0.4293], ["Ga", 0.0, 0.5, 0.3865], ["Ga", 0.1667, 0.8333, 0.3865], ["Ga", 0.0, 0.0, 0.3865], ["Ga", 0.1667, 0.3333, 0.3865], ["Ga", 0.3333, 0.6667, 0.3865], ["Ga", 0.3333, 0.1667, 0.3865], ["Ga", 0.5, 0.5, 0.3865], ["Ga", 0.6667, 0.8333, 0.3865], ["Ga", 0.5, 0.0, 0.3865], ["Ga", 0.6667, 0.3333, 0.3865], ["Ga", 0.8333, 0.6667, 0.3865], ["Ga", 0.8333, 0.1667, 0.3865], ["N", 0.1667, 0.6667, 0.3725], ["N", 0.3333, 1.0, 0.3725], ["N", 0.1667, 0.1667, 0.3725], ["N", 0.3333, 0.5, 0.3725], ["N", 0.5, 0.8333, 0.3725], ["N", 0.5, 0.3333, 0.3725], ["N", 0.6667, 0.6667, 0.3725], ["N", 0.8333, 1.0, 0.3725], ["N", 0.6667, 0.1667, 0.3725], ["N", 0.8333, 0.5, 0.3725], ["N", 0.0, 0.8333, 0.3725], ["N", 1.0, 0.3333, 0.3725], ["H", 0.3333, 1.0, 0.3502], ["H", 0.1667, 0.1667, 0.3502], ["H", 0.3333, 0.5, 0.3502], ["H", 0.5, 0.8333, 0.3502], ["H", 0.6667, 0.6667, 0.3502], ["H", 0.6667, 0.1667, 0.3502], ["H", 0.8333, 0.5, 0.3502], ["H", 0.0, 0.8333, 0.3502], ["H", 1.0, 0.3333, 0.3502], ["Ga", 0.0013, 0.4967, 0.0001], ["Ga", 0.1718, 0.8319, 0.9987], ["Ga", 0.0019, 0.9981, 0.9992], ["Ga", 0.1659, 0.3288, 0.9986], ["Ga", 0.3362, 0.664, 0.0036], ["Ga", 0.3264, 0.1558, 0.9965], ["Ga", 0.5003, 0.4922, 0.998], ["Ga", 0.6683, 0.8298, 0.0018], ["Ga", 0.5036, 0.9971, 0.0009], ["Ga", 0.6661, 0.3288, 0.9998], ["Ga", 0.8339, 0.6628, 0.0008], ["Ga", 0.8383, 0.1658, 0.0022], ["N", 0.1684, 0.666, 0.015], ["N", 0.3366, 0.9964, 0.0135], ["N", 0.166, 0.1622, 0.0139], ["N", 0.3352, 0.4945, 0.0133], ["N", 0.504, 0.8321, 0.0152], ["N", 0.4961, 0.3229, 0.0127], ["N", 0.6653, 0.6609, 0.0142], ["N", 0.8345, 0.9964, 0.0148], ["N", 0.6691, 0.1655, 0.0143], ["N", 0.8319, 0.4958, 0.0137], ["N", 0.0032, 0.831, 0.0127], ["N", 0.0027, 0.3326, 0.0149], ["Ga", 0.1664, 0.6671, 0.057], ["Ga", 0.3335, 0.0001, 0.0562], ["Ga", 0.167, 0.1662, 0.0561], ["Ga", 0.3335, 0.498, 0.0564], ["Ga", 0.5008, 0.8338, 0.0576], ["Ga", 0.4987, 0.3312, 0.0557], ["Ga", 0.6658, 0.6651, 0.0567], ["Ga", 0.834, 0.9997, 0.0571], ["Ga", 0.667, 0.1669, 0.0569], ["Ga", 0.8332, 0.4992, 0.0566], ["Ga", 0.001, 0.8336, 0.0562], ["Ga", 0.0013, 0.3339, 0.0569], ["N", 0.0, 0.5, 0.0708], ["N", 0.1667, 0.8333, 0.0708], ["N", 0.0, 0.0, 0.0708], ["N", 0.1667, 0.3333, 0.0708], ["N", 0.3333, 0.6667, 0.0708], ["N", 0.3333, 0.1667, 0.0708], ["N", 0.5, 0.5, 0.0708], ["N", 0.6667, 0.8333, 0.0708], ["N", 0.5, 0.0, 0.0708], ["N", 0.6667, 0.3333, 0.0708], ["N", 0.8333, 0.6667, 0.0708], ["N", 0.8333, 0.1667, 0.0708], ["Ga", 0.0, 0.5, 0.1136], ["Ga", 0.1667, 0.8333, 0.1136], ["Ga", 0.0, 0.0, 0.1136], ["Ga", 0.1667, 0.3333, 0.1136], ["Ga", 0.3333, 0.6667, 0.1136], ["Ga", 0.3333, 0.1667, 0.1136], ["Ga", 0.5, 0.5, 0.1136], ["Ga", 0.6667, 0.8333, 0.1136], ["Ga", 0.5, 0.0, 0.1136], ["Ga", 0.6667, 0.3333, 0.1136], ["Ga", 0.8333, 0.6667, 0.1136], ["Ga", 0.8333, 0.1667, 0.1136], ["N", 0.1667, 0.6667, 0.1276], ["N", 0.3333, 1.0, 0.1276], ["N", 0.1667, 0.1667, 0.1276], ["N", 0.3333, 0.5, 0.1276], ["N", 0.5, 0.8333, 0.1276], ["N", 0.5, 0.3333, 0.1276], ["N", 0.6667, 0.6667, 0.1276], ["N", 0.8333, 1.0, 0.1276], ["N", 0.6667, 0.1667, 0.1276], ["N", 0.8333, 0.5, 0.1276], ["N", 0.0, 0.8333, 0.1276], ["N", 1.0, 0.3333, 0.1276], ["Ga", 0.1667, 0.6667, 0.1704], ["Ga", 0.3333, 1.0, 0.1704], ["Ga", 0.1667, 0.1667, 0.1704], ["Ga", 0.3333, 0.5, 0.1704], ["Ga", 0.5, 0.8333, 0.1704], ["Ga", 0.5, 0.3333, 0.1704], ["Ga", 0.6667, 0.6667, 0.1704], ["Ga", 0.8333, 1.0, 0.1704], ["Ga", 0.6667, 0.1667, 0.1704], ["Ga", 0.8333, 0.5, 0.1704], ["Ga", 0.0, 0.8333, 0.1704], ["Ga", 1.0, 0.3333, 0.1704], ["N", 0.0, 0.5, 0.1844], ["N", 0.1667, 0.8333, 0.1844], ["N", 0.0, 0.0, 0.1844], ["N", 0.1667, 0.3333, 0.1844], ["N", 0.3333, 0.6667, 0.1844], ["N", 0.3333, 0.1667, 0.1844], ["N", 0.5, 0.5, 0.1844], ["N", 0.6667, 0.8333, 0.1844], ["N", 0.5, 0.0, 0.1844], ["N", 0.6667, 0.3333, 0.1844], ["N", 0.8333, 0.6667, 0.1844], ["N", 0.8333, 0.1667, 0.1844], ["Ga", 0.0, 0.5, 0.2273], ["Ga", 0.1667, 0.8333, 0.2273], ["Ga", 0.0, 0.0, 0.2273], ["Ga", 0.1667, 0.3333, 0.2273], ["Ga", 0.3333, 0.6667, 0.2273], ["Ga", 0.3333, 0.1667, 0.2273], ["Ga", 0.5, 0.5, 0.2273], ["Ga", 0.6667, 0.8333, 0.2273], ["Ga", 0.5, 0.0, 0.2273], ["Ga", 0.6667, 0.3333, 0.2273], ["Ga", 0.8333, 0.6667, 0.2273], ["Ga", 0.8333, 0.1667, 0.2273], ["N", 0.1667, 0.6667, 0.2413], ["N", 0.3333, 1.0, 0.2413], ["N", 0.1667, 0.1667, 0.2413], ["N", 0.3333, 0.5, 0.2413], ["N", 0.5, 0.8333, 0.2413], ["N", 0.5, 0.3333, 0.2413], ["N", 0.6667, 0.6667, 0.2413], ["N", 0.8333, 1.0, 0.2413], ["N", 0.6667, 0.1667, 0.2413], ["N", 0.8333, 0.5, 0.2413], ["N", 0.0, 0.8333, 0.2413], ["N", 1.0, 0.3333, 0.2413], ["H", 0.3333, 1.0, 0.2636], ["H", 0.1667, 0.1667, 0.2636], ["H", 0.3333, 0.5, 0.2636], ["H", 0.5, 0.8333, 0.2636], ["H", 0.6667, 0.6667, 0.2636], ["H", 0.6667, 0.1667, 0.2636], ["H", 0.8333, 0.5, 0.2636], ["H", 0.0, 0.8333, 0.2636], ["H", 1.0, 0.3333, 0.2636], ["Ga", 0.7188, 0.4943, 0.9397], ["Al", 0.1706, 0.1469, 0.7659], ["O", 0.6228, 0.5497, 0.7988], ["Ga", 0.2718, 0.9275, 0.749], ["O", 0.9357, 0.8325, 0.7045], ["O", 0.6582, 0.8557, 0.6527], ["Al", 0.0263, 0.8272, 0.795], ["Ga", 0.9954, 0.7292, 0.6812], ["O", 0.5957, 0.2898, 0.8716], ["O", 0.6864, 0.1152, 0.9094], ["O", 0.859, 0.4213, 0.7513], ["O", 0.4249, 0.5967, 0.9158], ["O", 0.2493, 0.0801, 0.7419], ["Ga", 0.5655, 0.6827, 0.7838], ["Al", 0.5299, 0.1901, 0.7842], ["O", 0.8167, 0.6666, 0.9599], ["Al", 0.5841, 0.2165, 0.6781], ["Ga", 0.039, 0.6619, 0.898], ["O", 0.6871, 0.3218, 0.9577], ["O", 0.7498, 0.9428, 0.8664], ["O", 0.3501, 0.3669, 0.7077], ["Al", 0.0129, 0.0437, 0.8263], ["Ga", 0.7128, 0.4299, 0.7345], ["O", 0.9098, 0.886, 0.8019], ["O", 0.4553, 0.8488, 0.9082], ["O", 0.8257, 0.1444, 0.756], ["O", 0.9771, 0.3903, 0.8099], ["O", 0.8395, 0.2335, 0.8588], ["O", 0.9548, 0.981, 0.9591], ["O", 0.3149, 0.2955, 0.9047], ["O", 0.0891, 0.1493, 0.6989], ["O", 0.8128, 0.8001, 0.9086], ["Ga", 0.6874, 0.9985, 0.682], ["O", 0.9939, 0.6081, 0.7094], ["Al", 0.1326, 0.8898, 0.8602], ["O", 0.5604, 0.0365, 0.8548], ["Al", 0.8528, 0.2954, 0.6707], ["O", 0.349, 0.6524, 0.6528], ["O", 0.6463, 0.6634, 0.6997], ["O", 0.008, 0.4669, 0.6538], ["Al", 0.4446, 0.4555, 0.9241], ["O", 0.9265, 0.6411, 0.8002], ["Al", 0.8154, 0.8188, 0.9448], ["O", 0.215, 0.6467, 0.812], ["Ga", 0.0209, 0.5728, 0.8243], ["O", 0.9678, 0.9539, 0.651], ["O", 0.2752, 0.8795, 0.7069], ["Ga", 0.2501, 0.9746, 0.932], ["Al", 0.769, 0.5897, 0.8207], ["O", 0.9941, 0.9317, 0.8569], ["O", 0.2891, 0.0656, 0.8558], ["O", 0.0256, 0.5228, 0.9614], ["O", 0.4289, 0.1596, 0.6977], ["O", 0.3988, 0.6027, 0.756], ["Ga", 0.4059, 0.2195, 0.88], ["O", 0.3943, 0.5383, 0.8083], ["O", 0.3796, 0.0248, 0.7846], ["Al", 0.2987, 0.4308, 0.7402], ["Al", 0.6907, 0.1644, 0.9466], ["Al", 0.9627, 0.2542, 0.8325], ["O", 0.2798, 0.1485, 0.655], ["O", 0.5298, 0.5331, 0.6539], ["Al", 0.1818, 0.6549, 0.9491], ["O", 0.1518, 0.3068, 0.9595], ["O", 0.3251, 0.3182, 0.7638], ["Ga", 0.5092, 0.8203, 0.9444], ["Ga", 0.2772, 0.6596, 0.7737], ["O", 0.2269, 0.4981, 0.8691], ["Al", 0.7767, 0.7543, 0.7268], ["Al", 0.9568, 0.9859, 0.6867], ["Ga", 0.3988, 0.2464, 0.7291], ["O", 0.2686, 0.1006, 0.9592], ["O", 0.0591, 0.6855, 0.8578], ["O", 0.8275, 0.0056, 0.7054], ["Al", 0.3527, 0.7737, 0.7134], ["O", 0.1678, 0.1057, 0.8031], ["Ga", 0.3074, 0.9984, 0.6746], ["O", 0.5195, 0.4671, 0.9591], ["Al", 0.3465, 0.6637, 0.8935], ["Ga", 0.183, 0.5071, 0.6683], ["Ga", 0.3158, 0.5936, 0.8355], ["Ga", 0.4451, 0.4041, 0.8146], ["Al", 0.974, 0.6353, 0.7488], ["O", 0.999, 0.0684, 0.7537], ["O", 0.1153, 0.3498, 0.7428], ["O", 0.8407, 0.1707, 0.9614], ["O", 0.346, 0.6907, 0.9633], ["Ga", 0.685, 0.2432, 0.8433], ["O", 0.694, 0.164, 0.6938], ["O", 0.8325, 0.637, 0.6564], ["O", 0.7153, 0.3246, 0.6515], ["O", 0.2399, 0.583, 0.7058], ["O", 0.1864, 0.6418, 0.9109], ["Ga", 0.0556, 0.4717, 0.7251], ["O", 0.8005, 0.619, 0.7434], ["O", 0.6622, 0.8177, 0.96], ["Al", 0.2988, 0.0644, 0.8162], ["O", 0.0888, 0.22, 0.8474], ["O", 0.4775, 0.0519, 0.6534], ["Ga", 0.8304, 0.9828, 0.777], ["O", 0.408, 0.0803, 0.9076], ["O", 0.3611, 0.8185, 0.7513], ["O", 0.5452, 0.0035, 0.9607], ["O", 0.6843, 0.2185, 0.8015], ["O", 0.9671, 0.1557, 0.9053], ["O", 0.6023, 0.4737, 0.9084], ["O", 0.8346, 0.1482, 0.6515], ["O", 0.5153, 0.8322, 0.6973], ["Ga", 0.8481, 0.2891, 0.7784], ["O", 0.898, 0.1029, 0.8112], ["Ga", 0.9978, 0.1645, 0.9438], ["Al", 0.816, 0.1084, 0.8866], ["O", 0.0823, 0.8159, 0.7598], ["O", 0.1033, 0.5859, 0.758], ["Al", 0.2371, 0.2544, 0.6783], ["O", 0.152, 0.8335, 0.6561], ["O", 0.456, 0.2441, 0.8115], ["O", 0.5578, 0.2867, 0.7519], ["O", 0.1971, 0.3554, 0.6539], ["O", 0.4355, 0.7402, 0.8583], ["O", 0.7136, 0.8077, 0.7569], ["Al", 0.5149, 0.0189, 0.8934], ["Al", 0.9643, 0.1752, 0.7266], ["Al", 0.6695, 0.5484, 0.676], ["O", 0.1904, 0.8183, 0.9576], ["O", 0.1305, 0.8619, 0.9002], ["Ga", 0.2314, 0.3328, 0.8728], ["O", 0.8571, 0.5345, 0.9067], ["O", 0.6142, 0.8459, 0.805], ["O", 0.3947, 0.364, 0.8533], ["Al", 0.8237, 0.8298, 0.8724], ["O", 0.7906, 0.4567, 0.8393], ["O", 0.651, 0.4052, 0.6968], ["Ga", 0.5268, 0.6981, 0.673], ["Ga", 0.7195, 0.4905, 0.8772], ["Ga", 0.5926, 0.8926, 0.842], ["O", 0.9633, 0.318, 0.7011], ["O", 0.1607, 0.8823, 0.8205], ["O", 0.7533, 0.66, 0.8548]]}, "structure_after_r2scan": {"lattice_angstrom": [[9.567, 5.524, 0.0], [-9.567, 5.524, 0.0], [0.0, 0.0, 45.713]], "sites_fractional": [["Ga", 0.0002, 0.499, 0.6132], ["Ga", 0.1618, 0.8336, 0.6146], ["Ga", 0.9975, 0.9993, 0.6136], ["Ga", 0.1691, 0.3364, 0.6131], ["Ga", 0.3404, 0.6724, 0.6119], ["Ga", 0.327, 0.1679, 0.6154], ["Ga", 0.5032, 0.5059, 0.6139], ["Ga", 0.6714, 0.8437, 0.6131], ["Ga", 0.4977, 0.0094, 0.6146], ["Ga", 0.6742, 0.3345, 0.6129], ["Ga", 0.8351, 0.6695, 0.6152], ["Ga", 0.8343, 0.1641, 0.6123], ["N", 0.1682, 0.6688, 0.6009], ["N", 0.3272, 0.0016, 0.6005], ["N", 0.1648, 0.169, 0.5998], ["N", 0.3367, 0.5024, 0.599], ["N", 0.5016, 0.843, 0.5998], ["N", 0.5014, 0.3343, 0.6021], ["N", 0.6704, 0.6729, 0.6004], ["N", 0.8354, 0.0017, 0.598], ["N", 0.6669, 0.1663, 0.5988], ["N", 0.8368, 0.5045, 0.5997], ["N", 0.9983, 0.8316, 0.5995], ["N", 0.0022, 0.3343, 0.5992], ["Ga", 0.1666, 0.6673, 0.5574], ["Ga", 0.3323, 0.0001, 0.5575], ["Ga", 0.1662, 0.1667, 0.5571], ["Ga", 0.3338, 0.4999, 0.5566], ["Ga", 0.5008, 0.8356, 0.5571], ["Ga", 0.4998, 0.3331, 0.5579], ["Ga", 0.668, 0.668, 0.5574], ["Ga", 0.8338, 0.0001, 0.5563], ["Ga", 0.6664, 0.1659, 0.5567], ["Ga", 0.834, 0.5012, 0.557], ["Ga", 0.9995, 0.8327, 0.5572], ["Ga", 0.0004, 0.3332, 0.5568], ["N", 0.0, 0.5, 0.543], ["N", 0.1667, 0.8333, 0.543], ["N", 0.0, 0.0, 0.543], ["N", 0.1667, 0.3333, 0.543], ["N", 0.3333, 0.6667, 0.543], ["N", 0.3333, 0.1667, 0.543], ["N", 0.5, 0.5, 0.543], ["N", 0.6667, 0.8333, 0.543], ["N", 0.5, 0.0, 0.543], ["N", 0.6667, 0.3333, 0.543], ["N", 0.8333, 0.6667, 0.543], ["N", 0.8333, 0.1667, 0.543], ["Ga", 0.0, 0.5, 0.5001], ["Ga", 0.1667, 0.8333, 0.5001], ["Ga", 0.0, 0.0, 0.5001], ["Ga", 0.1667, 0.3333, 0.5001], ["Ga", 0.3333, 0.6667, 0.5001], ["Ga", 0.3333, 0.1667, 0.5001], ["Ga", 0.5, 0.5, 0.5001], ["Ga", 0.6667, 0.8333, 0.5001], ["Ga", 0.5, 0.0, 0.5001], ["Ga", 0.6667, 0.3333, 0.5001], ["Ga", 0.8333, 0.6667, 0.5001], ["Ga", 0.8333, 0.1667, 0.5001], ["N", 0.1667, 0.6667, 0.4861], ["N", 0.3333, 1.0, 0.4861], ["N", 0.1667, 0.1667, 0.4861], ["N", 0.3333, 0.5, 0.4861], ["N", 0.5, 0.8333, 0.4861], ["N", 0.5, 0.3333, 0.4861], ["N", 0.6667, 0.6667, 0.4861], ["N", 0.8333, 1.0, 0.4861], ["N", 0.6667, 0.1667, 0.4861], ["N", 0.8333, 0.5, 0.4861], ["N", 0.0, 0.8333, 0.4861], ["N", 1.0, 0.3333, 0.4861], ["Ga", 0.1667, 0.6667, 0.4433], ["Ga", 0.3333, 1.0, 0.4433], ["Ga", 0.1667, 0.1667, 0.4433], ["Ga", 0.3333, 0.5, 0.4433], ["Ga", 0.5, 0.8333, 0.4433], ["Ga", 0.5, 0.3333, 0.4433], ["Ga", 0.6667, 0.6667, 0.4433], ["Ga", 0.8333, 1.0, 0.4433], ["Ga", 0.6667, 0.1667, 0.4433], ["Ga", 0.8333, 0.5, 0.4433], ["Ga", 0.0, 0.8333, 0.4433], ["Ga", 1.0, 0.3333, 0.4433], ["N", 0.0, 0.5, 0.4293], ["N", 0.1667, 0.8333, 0.4293], ["N", 0.0, 0.0, 0.4293], ["N", 0.1667, 0.3333, 0.4293], ["N", 0.3333, 0.6667, 0.4293], ["N", 0.3333, 0.1667, 0.4293], ["N", 0.5, 0.5, 0.4293], ["N", 0.6667, 0.8333, 0.4293], ["N", 0.5, 0.0, 0.4293], ["N", 0.6667, 0.3333, 0.4293], ["N", 0.8333, 0.6667, 0.4293], ["N", 0.8333, 0.1667, 0.4293], ["Ga", 0.0, 0.5, 0.3865], ["Ga", 0.1667, 0.8333, 0.3865], ["Ga", 0.0, 0.0, 0.3865], ["Ga", 0.1667, 0.3333, 0.3865], ["Ga", 0.3333, 0.6667, 0.3865], ["Ga", 0.3333, 0.1667, 0.3865], ["Ga", 0.5, 0.5, 0.3865], ["Ga", 0.6667, 0.8333, 0.3865], ["Ga", 0.5, 0.0, 0.3865], ["Ga", 0.6667, 0.3333, 0.3865], ["Ga", 0.8333, 0.6667, 0.3865], ["Ga", 0.8333, 0.1667, 0.3865], ["N", 0.1667, 0.6667, 0.3725], ["N", 0.3333, 1.0, 0.3725], ["N", 0.1667, 0.1667, 0.3725], ["N", 0.3333, 0.5, 0.3725], ["N", 0.5, 0.8333, 0.3725], ["N", 0.5, 0.3333, 0.3725], ["N", 0.6667, 0.6667, 0.3725], ["N", 0.8333, 1.0, 0.3725], ["N", 0.6667, 0.1667, 0.3725], ["N", 0.8333, 0.5, 0.3725], ["N", 0.0, 0.8333, 0.3725], ["N", 1.0, 0.3333, 0.3725], ["H", 0.3333, 1.0, 0.3502], ["H", 0.1667, 0.1667, 0.3502], ["H", 0.3333, 0.5, 0.3502], ["H", 0.5, 0.8333, 0.3502], ["H", 0.6667, 0.6667, 0.3502], ["H", 0.6667, 0.1667, 0.3502], ["H", 0.8333, 0.5, 0.3502], ["H", 0.0, 0.8333, 0.3502], ["H", 1.0, 0.3333, 0.3502], ["Ga", 0.9998, 0.4981, 0.0001], ["Ga", 0.1702, 0.8341, 0.999], ["Ga", 0.0004, 0.9998, 0.9992], ["Ga", 0.1645, 0.33, 0.9987], ["Ga", 0.3342, 0.6656, 0.0036], ["Ga", 0.3249, 0.1576, 0.9968], ["Ga", 0.4983, 0.494, 0.9983], ["Ga", 0.6663, 0.8313, 0.0016], ["Ga", 0.5021, 0.9979, 0.0006], ["Ga", 0.6647, 0.3308, 0.9998], ["Ga", 0.8324, 0.6646, 0.0007], ["Ga", 0.8363, 0.1672, 0.0022], ["N", 0.1668, 0.6676, 0.015], ["N", 0.3357, 0.9979, 0.0135], ["N", 0.1646, 0.1636, 0.0139], ["N", 0.3334, 0.4961, 0.0133], ["N", 0.5026, 0.8332, 0.0152], ["N", 0.495, 0.325, 0.0126], ["N", 0.6642, 0.6627, 0.0141], ["N", 0.833, 0.9979, 0.0146], ["N", 0.6675, 0.1671, 0.0142], ["N", 0.8306, 0.4977, 0.0136], ["N", 0.0016, 0.8326, 0.0127], ["N", 0.0013, 0.334, 0.0149], ["Ga", 0.1661, 0.6672, 0.0571], ["Ga", 0.3335, 0.0002, 0.0562], ["Ga", 0.1667, 0.1664, 0.0562], ["Ga", 0.3332, 0.4982, 0.0564], ["Ga", 0.5008, 0.834, 0.0575], ["Ga", 0.4985, 0.3314, 0.0557], ["Ga", 0.6658, 0.6655, 0.0567], ["Ga", 0.8338, 0.9998, 0.057], ["Ga", 0.6667, 0.1671, 0.0569], ["Ga", 0.833, 0.4995, 0.0566], ["Ga", 0.0007, 0.8338, 0.0562], ["Ga", 0.0011, 0.334, 0.0569], ["N", 0.0, 0.5, 0.0708], ["N", 0.1667, 0.8333, 0.0708], ["N", 0.0, 0.0, 0.0708], ["N", 0.1667, 0.3333, 0.0708], ["N", 0.3333, 0.6667, 0.0708], ["N", 0.3333, 0.1667, 0.0708], ["N", 0.5, 0.5, 0.0708], ["N", 0.6667, 0.8333, 0.0708], ["N", 0.5, 0.0, 0.0708], ["N", 0.6667, 0.3333, 0.0708], ["N", 0.8333, 0.6667, 0.0708], ["N", 0.8333, 0.1667, 0.0708], ["Ga", 0.0, 0.5, 0.1136], ["Ga", 0.1667, 0.8333, 0.1136], ["Ga", 0.0, 0.0, 0.1136], ["Ga", 0.1667, 0.3333, 0.1136], ["Ga", 0.3333, 0.6667, 0.1136], ["Ga", 0.3333, 0.1667, 0.1136], ["Ga", 0.5, 0.5, 0.1136], ["Ga", 0.6667, 0.8333, 0.1136], ["Ga", 0.5, 0.0, 0.1136], ["Ga", 0.6667, 0.3333, 0.1136], ["Ga", 0.8333, 0.6667, 0.1136], ["Ga", 0.8333, 0.1667, 0.1136], ["N", 0.1667, 0.6667, 0.1276], ["N", 0.3333, 1.0, 0.1276], ["N", 0.1667, 0.1667, 0.1276], ["N", 0.3333, 0.5, 0.1276], ["N", 0.5, 0.8333, 0.1276], ["N", 0.5, 0.3333, 0.1276], ["N", 0.6667, 0.6667, 0.1276], ["N", 0.8333, 1.0, 0.1276], ["N", 0.6667, 0.1667, 0.1276], ["N", 0.8333, 0.5, 0.1276], ["N", 0.0, 0.8333, 0.1276], ["N", 1.0, 0.3333, 0.1276], ["Ga", 0.1667, 0.6667, 0.1704], ["Ga", 0.3333, 1.0, 0.1704], ["Ga", 0.1667, 0.1667, 0.1704], ["Ga", 0.3333, 0.5, 0.1704], ["Ga", 0.5, 0.8333, 0.1704], ["Ga", 0.5, 0.3333, 0.1704], ["Ga", 0.6667, 0.6667, 0.1704], ["Ga", 0.8333, 1.0, 0.1704], ["Ga", 0.6667, 0.1667, 0.1704], ["Ga", 0.8333, 0.5, 0.1704], ["Ga", 0.0, 0.8333, 0.1704], ["Ga", 1.0, 0.3333, 0.1704], ["N", 0.0, 0.5, 0.1844], ["N", 0.1667, 0.8333, 0.1844], ["N", 0.0, 0.0, 0.1844], ["N", 0.1667, 0.3333, 0.1844], ["N", 0.3333, 0.6667, 0.1844], ["N", 0.3333, 0.1667, 0.1844], ["N", 0.5, 0.5, 0.1844], ["N", 0.6667, 0.8333, 0.1844], ["N", 0.5, 0.0, 0.1844], ["N", 0.6667, 0.3333, 0.1844], ["N", 0.8333, 0.6667, 0.1844], ["N", 0.8333, 0.1667, 0.1844], ["Ga", 0.0, 0.5, 0.2273], ["Ga", 0.1667, 0.8333, 0.2273], ["Ga", 0.0, 0.0, 0.2273], ["Ga", 0.1667, 0.3333, 0.2273], ["Ga", 0.3333, 0.6667, 0.2273], ["Ga", 0.3333, 0.1667, 0.2273], ["Ga", 0.5, 0.5, 0.2273], ["Ga", 0.6667, 0.8333, 0.2273], ["Ga", 0.5, 0.0, 0.2273], ["Ga", 0.6667, 0.3333, 0.2273], ["Ga", 0.8333, 0.6667, 0.2273], ["Ga", 0.8333, 0.1667, 0.2273], ["N", 0.1667, 0.6667, 0.2413], ["N", 0.3333, 1.0, 0.2413], ["N", 0.1667, 0.1667, 0.2413], ["N", 0.3333, 0.5, 0.2413], ["N", 0.5, 0.8333, 0.2413], ["N", 0.5, 0.3333, 0.2413], ["N", 0.6667, 0.6667, 0.2413], ["N", 0.8333, 1.0, 0.2413], ["N", 0.6667, 0.1667, 0.2413], ["N", 0.8333, 0.5, 0.2413], ["N", 0.0, 0.8333, 0.2413], ["N", 1.0, 0.3333, 0.2413], ["H", 0.3333, 1.0, 0.2636], ["H", 0.1667, 0.1667, 0.2636], ["H", 0.3333, 0.5, 0.2636], ["H", 0.5, 0.8333, 0.2636], ["H", 0.6667, 0.6667, 0.2636], ["H", 0.6667, 0.1667, 0.2636], ["H", 0.8333, 0.5, 0.2636], ["H", 0.0, 0.8333, 0.2636], ["H", 1.0, 0.3333, 0.2636], ["Ga", 0.7171, 0.4978, 0.9392], ["Al", 0.1699, 0.1591, 0.7675], ["O", 0.6151, 0.5554, 0.7973], ["Ga", 0.267, 0.9346, 0.7498], ["O", 0.9361, 0.8427, 0.7047], ["O", 0.6598, 0.8636, 0.6529], ["Al", 0.0202, 0.8353, 0.7953], ["Ga", 0.9953, 0.7382, 0.6818], ["O", 0.5892, 0.2989, 0.8724], ["O", 0.6809, 0.1216, 0.9094], ["O", 0.8531, 0.4341, 0.753], ["O", 0.4294, 0.6169, 0.9166], ["O", 0.2497, 0.0942, 0.7433], ["Ga", 0.5656, 0.6956, 0.784], ["Al", 0.5263, 0.1947, 0.7849], ["O", 0.814, 0.6696, 0.9597], ["Al", 0.5856, 0.2226, 0.6782], ["Ga", 0.0345, 0.6676, 0.8979], ["O", 0.6836, 0.3251, 0.9575], ["O", 0.7442, 0.9516, 0.8665], ["O", 0.3497, 0.3689, 0.7102], ["Al", 0.0077, 0.0535, 0.8268], ["Ga", 0.7086, 0.4405, 0.7352], ["O", 0.9071, 0.898, 0.8019], ["O", 0.4487, 0.8578, 0.9083], ["O", 0.8271, 0.1581, 0.756], ["O", 0.9726, 0.4006, 0.8103], ["O", 0.8328, 0.2428, 0.8593], ["O", 0.9523, 0.9833, 0.9591], ["O", 0.3172, 0.3137, 0.9034], ["O", 0.0891, 0.1594, 0.6993], ["O", 0.8071, 0.8059, 0.9082], ["Ga", 0.688, 0.0068, 0.6823], ["O", 0.9913, 0.6157, 0.7099], ["Al", 0.1266, 0.8972, 0.8605], ["O", 0.5544, 0.0468, 0.855], ["Al", 0.8546, 0.3036, 0.6712], ["O", 0.3523, 0.6606, 0.6523], ["O", 0.6458, 0.6732, 0.6998], ["O", 0.0091, 0.4726, 0.6538], ["Al", 0.4448, 0.4697, 0.9241], ["O", 0.92, 0.6492, 0.8003], ["Al", 0.8127, 0.8221, 0.9446], ["O", 0.2106, 0.6573, 0.8119], ["Ga", 0.018, 0.5841, 0.824], ["O", 0.974, 0.9653, 0.6515], ["O", 0.2705, 0.8875, 0.7075], ["Ga", 0.2459, 0.9791, 0.9322], ["Al", 0.7582, 0.5933, 0.8202], ["O", 0.9883, 0.9397, 0.8572], ["O", 0.283, 0.0722, 0.8563], ["O", 0.0218, 0.5262, 0.9614], ["O", 0.4318, 0.1595, 0.6983], ["O", 0.4, 0.6135, 0.755], ["Ga", 0.3999, 0.2276, 0.8796], ["O", 0.3952, 0.5588, 0.8079], ["O", 0.374, 0.0306, 0.7849], ["Al", 0.3022, 0.4381, 0.7424], ["Al", 0.686, 0.1659, 0.9468], ["Al", 0.9557, 0.2637, 0.8329], ["O", 0.285, 0.1589, 0.6559], ["O", 0.5291, 0.5385, 0.6541], ["Al", 0.177, 0.6595, 0.9491], ["O", 0.1478, 0.3091, 0.9595], ["O", 0.323, 0.334, 0.7696], ["Ga", 0.5033, 0.8133, 0.943], ["Ga", 0.2758, 0.6659, 0.7739], ["O", 0.2283, 0.5117, 0.8691], ["Al", 0.7765, 0.7665, 0.7269], ["Al", 0.9577, 0.9962, 0.6869], ["Ga", 0.4022, 0.2481, 0.7284], ["O", 0.267, 0.1051, 0.9595], ["O", 0.0532, 0.6927, 0.8578], ["O", 0.8279, 0.0139, 0.7059], ["Al", 0.3518, 0.7845, 0.7138], ["O", 0.1649, 0.1153, 0.8044], ["Ga", 0.3081, 0.0033, 0.6745], ["O", 0.5133, 0.4729, 0.9591], ["Al", 0.3437, 0.6753, 0.8932], ["Ga", 0.186, 0.5178, 0.6678], ["Ga", 0.3142, 0.6075, 0.8354], ["Ga", 0.4269, 0.4044, 0.81], ["Al", 0.9696, 0.6411, 0.7494], ["O", 0.0002, 0.082, 0.7545], ["O", 0.1201, 0.361, 0.7427], ["O", 0.8369, 0.1732, 0.9615], ["O", 0.3403, 0.6943, 0.9635], ["Ga", 0.6772, 0.2523, 0.8435], ["O", 0.6964, 0.1728, 0.6942], ["O", 0.832, 0.6443, 0.6568], ["O", 0.7158, 0.3317, 0.652], ["O", 0.2391, 0.5969, 0.7048], ["O", 0.1823, 0.6482, 0.9109], ["Ga", 0.0609, 0.4848, 0.7246], ["O", 0.7982, 0.6301, 0.7431], ["O", 0.6593, 0.8196, 0.9598], ["Al", 0.2953, 0.0721, 0.8169], ["O", 0.0802, 0.2283, 0.848], ["O", 0.4785, 0.0574, 0.6534], ["Ga", 0.828, 0.9947, 0.7772], ["O", 0.4019, 0.0885, 0.9077], ["O", 0.3571, 0.8257, 0.7516], ["O", 0.5429, 0.0043, 0.9606], ["O", 0.681, 0.2232, 0.8017], ["O", 0.9602, 0.1584, 0.9055], ["O", 0.6017, 0.4885, 0.9085], ["O", 0.8361, 0.1562, 0.6519], ["O", 0.5137, 0.8425, 0.6972], ["Ga", 0.8449, 0.2997, 0.7787], ["O", 0.8933, 0.1133, 0.8114], ["Ga", 0.9934, 0.167, 0.9438], ["Al", 0.8112, 0.117, 0.8867], ["O", 0.078, 0.8229, 0.7603], ["O", 0.1012, 0.5925, 0.7581], ["Al", 0.238, 0.2627, 0.679], ["O", 0.152, 0.8386, 0.6561], ["O", 0.4548, 0.2493, 0.8122], ["O", 0.5541, 0.2951, 0.7528], ["O", 0.2002, 0.3642, 0.6545], ["O", 0.4319, 0.7541, 0.8582], ["O", 0.7131, 0.8201, 0.7568], ["Al", 0.5091, 0.0275, 0.8936], ["Al", 0.9661, 0.1869, 0.7272], ["Al", 0.6688, 0.5567, 0.6765], ["O", 0.1854, 0.8222, 0.9578], ["O", 0.1253, 0.8672, 0.9003], ["Ga", 0.2304, 0.345, 0.8712], ["O", 0.8524, 0.5393, 0.9061], ["O", 0.6131, 0.8597, 0.8048], ["O", 0.3831, 0.3691, 0.8498], ["Al", 0.8171, 0.8372, 0.8721], ["O", 0.7798, 0.4621, 0.839], ["O", 0.646, 0.4115, 0.6973], ["Ga", 0.5272, 0.7077, 0.6732], ["Ga", 0.7139, 0.4999, 0.8769], ["Ga", 0.5891, 0.9051, 0.8417], ["O", 0.9627, 0.3278, 0.702], ["O", 0.1547, 0.8901, 0.8207], ["O", 0.7465, 0.6683, 0.8541]]}, "definitions": "The barrier for holes is the channel's valence edge less the insulator's, and that for electrons is the insulator's conduction edge less the channel's. By our own rule, the glass's valence edge passes over one filled level for every 20 anions, which in oxides usually puts it 0.2 to 0.7 eV under the highest, and with nitrogen can put it further. Its conduction edge passes over up to as many empty levels that are spread over fewer than ten atoms.", "notes_on_the_results": {"known_limit": "Against 12 measured cases on GaN and SiC, ten of this method's conduction edges were within about 0.8 eV, as often high as low. MgO's was about 3 eV too low, and that of an oxide of Al and Ti 1.5 eV too high. So a change in the barrier for electrons between insulators was no better than predicting none. "}, "run_times": ["r²SCAN and HSE06 on the channel's crystal (4 atoms): 11 s on 16 vCPUs (Intel Xeon).", "melt, quench and vibrations of the glass with PET-MAD, 6 runs (125 atoms): 2,563 to 3,198 s each on 4 vCPUs (AMD EPYC).", "r²SCAN relaxation of the glass in the DFT code, 6 runs (125 atoms): 83 to 258 s each on 16 vCPUs (AMD EPYC).", "levels of the glass in the DFT code, once with HSE06 and twice with dielectric-dependent PBE0, 6 runs (125 atoms): 264 to 330 s each on 16 vCPUs (AMD EPYC).", "melt and quench of the insulator on the channel with PET-MAD, 10 runs (307 atoms): 721 to 1,979 s each on 16 vCPUs (AMD EPYC, Intel Xeon).", "r²SCAN relaxation of the stack in the DFT code, 10 runs (397 atoms): 374 to 680 s each on 16 vCPUs (AMD EPYC, Intel Xeon)."]}